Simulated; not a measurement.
{"what": "The passage of one Pb atom through graphene with a trivacancy.", "series": ["Metals through graphene with a trivacancy (the metal changes)", "Pb through openings in graphene (the opening changes)"], "method": "Plane-wave PAW DFT in our DFT code, with a smooth cutoff about 390 eV, Gaussian smearing of 0.05 eV, a dipole correction and a search for lower electronic states at each minimum and top. Structures, and every value that names no other method, are from r²SCAN+rVV10 on a shifted 2×2 k-mesh, at its own lattice constant. The values of HSE06+rVV10, rev-vdW-DF2, RPBE are single points at those structures, and not their own minima or saddles. HSE06's rVV10 has our DFT code's own fitted damping. RPBE has no dispersion. Each value under energies includes the change that r²SCAN+rVV10 gave on a shifted 4×4 k-mesh. The periodic cell is neutral, with one guest, and the sheet free-standing, with no substrate, metal film or field. Energies are static, with no zero-point or thermal terms, and with collinear spin and no spin–orbit coupling.", "search": "The learned potential PET-MAD-S 1.6 proposed the structures: it dropped the atom on up to ten spots of each face (or of one, where they're alike) and put it at 16 random places in the sheet, all within 2.9 Å of the defect's middle, and relaxed 5 ways through, of which 1 had its minima relaxed in DFT. The minima and tops given here were then relaxed in r²SCAN+rVV10, with every atom free and the cell fixed, the tops by a climbing elastic band. The atom was also dropped into the widest channel in r²SCAN+rVV10 itself. The path is the lowest over all those hops, which may be joined through copies by symmetry. Hops that looked far lower than the highest weren't climbed. No path was tried on which the atom stays behind in place of one of the sheet's, so a lower route may exist.", "lab_check": "The barriers are unchecked, as we found no measured one for a metal's passage through a known opening. Against related measurements, mostly on supported sheets or bulk crystals, r²SCAN+rVV10 missed two of our marks. Taking a top under the free atom's energy plus 0.3 eV as passable, it gave 4 of 5 reported outcomes (3 of them inferred with DFT's help), but not the only one that was blocked, Au at bilayer silica. For K on graphene it gave a binding 46% (0.46 eV) stronger, and a height just over 7% lower, than those on graphite, against marks of 25% and 7%. It met our marks on 6 bond lengths in graphene's holes (1.2% off on average; 4 are EXAFS fits of N-doped carbon powders) and on adatoms' sites and magnetism (5 of 6 right, but not Co's site).", "known_errors": "The search can miss a lower path or minimum. A second one, with other random starts and twice the effort, moved 5 of 58 random cases' barriers by over 0.1 eV: one down by 0.4 eV (53%), and four up by 8 to 14%. Another learned potential led DFT to a barrier over 0.1 eV lower in 2 of 27 (by 4 to 5%), and to such a deeper minimum in 1 of 28 (by 7% of its binding). Cells about twice as large moved 10 barriers by 0.05 eV on average (1.5% of their mean, but 45% of the smallest), and their binding energies by up to 7%, though the cases that depend most on the k-mesh weren't among them. In 4 cases VASP, on the same structures, differed by up to 0.02 eV in the barrier (at most 8%) and up to 0.13 eV in the binding energy (29% of that one).", "definitions": "A minimum counts if the guest has pulled none of the sheet's atoms from its place and lies within 3.7 Å of the defect's axis, or else only where no other was found. A landing is the lowest such one that an atom dropped from that side relaxed into, which can lie within the sheet, or at which the proposed paths stopped at over 0.5 Å from the middle on that side, if the way from there has the same top. A barrier is the path's top over that landing, so it leaves out the energy to get away again afterwards. The binding energy is the free atom's and the empty sheet's, less that of the deepest minimum that counts, which needn't lie on the path. A height is over the sheet's middle plane, as that lies about the atom. The solid metal is fcc Pb.", "empty_sheet": {"cell": "C69", "unstrained_lattice_constant_A": 2.455, "faces_are_alike": true, "widest_straight_channel_radius_to_the_nuclei_A": 1.91, "buckling_A": 0.0, "cell_moment_muB": {"r²SCAN+rVV10": 1.0, "HSE06+rVV10": 1.0, "rev-vdW-DF2": 1.0, "RPBE": 1.0}, "about_the_moments": "On the finer k-mesh r²SCAN+rVV10 gives the cell 0.5 μB, so these moments, and the splitting of any levels, come partly from the coarser one.", "work_function_of_the_upper_face_eV": 4.8, "about": "This is the lowest form that was found from starts near the plain cut. One whose atoms have hopped to other sites could be lower.", "largest_move_as_the_opening_relaxed_A": 0.47}, "free_atom_moment_muB": {"r²SCAN+rVV10": 2.0, "HSE06+rVV10": 2.0, "rev-vdW-DF2": 2.0, "RPBE": 2.0}, "outcome": "In r²SCAN+rVV10 the opening holds the atom 3.4 eV more tightly than the perfect sheet does, so getting away costs more than passing.", "energies": {"barrier_from_above_eV": {"r²SCAN+rVV10": 1.5, "HSE06+rVV10": 1.47, "rev-vdW-DF2": 2.02, "RPBE": 2.35}, "binding_energy_eV": {"r²SCAN+rVV10": 3.87, "HSE06+rVV10": 4.1, "rev-vdW-DF2": 3.99, "RPBE": 3.18}, "top_over_the_free_atom_eV": {"r²SCAN+rVV10": -2.37, "HSE06+rVV10": -2.63, "rev-vdW-DF2": -1.98, "RPBE": -0.83}, "deepest_minimum_over_the_solid_metal_eV": {"r²SCAN+rVV10": -0.77}, "top_over_the_solid_metal_eV": {"r²SCAN+rVV10": 0.73}, "deepest_minimum_over_an_adatom_on_the_perfect_sheet_eV": {"r²SCAN+rVV10": -3.4, "HSE06+rVV10": -3.64, "rev-vdW-DF2": -3.52, "RPBE": -3.21}, "top_over_an_adatom_on_the_perfect_sheet_eV": {"r²SCAN+rVV10": -1.9, "HSE06+rVV10": -2.17, "rev-vdW-DF2": -1.51, "RPBE": -0.86}}, "agreement": {"barrier_from_above": "The 4 functionals span 0.88 eV (59% of r²SCAN+rVV10's value), and agree on the sign.", "binding_energy": "The 4 functionals span 0.92 eV (24% of r²SCAN+rVV10's value), and agree on the sign.", "top_over_the_free_atom": "The 4 functionals span 1.80 eV (76% of r²SCAN+rVV10's value), and agree on the sign."}, "rates": {"about": "log₁₀ of the passages a second of an atom at the upper landing, by Arrhenius's law with an assumed, and not calculated, attempt frequency of 10¹³ per second. It leaves out getting away on the far side, and the atom's leaving by easier ways.", "at_100_C": {"r²SCAN+rVV10": -7.3, "HSE06+rVV10": -6.9, "rev-vdW-DF2": -14.3, "RPBE": -18.7, "spread_in_decades": 11.9}, "at_400_C": {"r²SCAN+rVV10": 1.8, "HSE06+rVV10": 2.0, "rev-vdW-DF2": -2.1, "RPBE": -4.6, "spread_in_decades": 6.6}}, "landing_from_above": {"height_A": 1.71, "nearest_neighbours_A": {"C": [2.3]}, "guest_hirshfeld_moment_muB": 0.0, "guest_bader_charge_e": 0.97, "largest_move_of_a_sheet_atom_A": 0.34, "cell_moment_muB": {"r²SCAN+rVV10": 0.0, "HSE06+rVV10": 0.0, "rev-vdW-DF2": 0.0, "RPBE": 0.0}, "work_function_of_the_upper_face_eV": 3.87}, "top_of_the_path": {"height_A": -0.51, "nearest_neighbours_A": {"C": [2.12, 2.15, 2.28, 2.35]}, "guest_hirshfeld_moment_muB": 0.11, "guest_bader_charge_e": 1.19, "sheet_bonds_opened": ["C–C from 1.81 to 2.90 Å", "C–C from 1.84 to 2.65 Å"], "largest_move_of_a_sheet_atom_A": 0.81, "cell_moment_muB": {"r²SCAN+rVV10": 0.0, "HSE06+rVV10": 0.0, "rev-vdW-DF2": 0.0, "RPBE": 0.0}, "work_function_of_the_upper_face_eV": 4.39, "energy_of_bending_the_sheet_alone_eV": 3.08}, "path": {"about": "From above to below, in r²SCAN+rVV10, without the finer mesh. Energies count from the landing from above, and the images' include the smearing's entropy.", "steps": [{"minimum_eV": 0.0, "height_A": 1.71, "nearest_neighbours_A": {"C": [2.3]}}, {"hop": "climbed", "top_eV": 0.25, "images_height_A": [1.71, 1.67, 1.58, 1.54, 1.5], "images_eV": [0.0, 0.07, 0.25, 0.21, 0.24], "images_cell_moment_muB": [0.0, 0.0, 0.0, 0.0, 0.0]}, {"minimum_eV": 0.24, "height_A": 1.5, "nearest_neighbours_A": {"C": [2.26, 2.32, 2.32]}}, {"hop": "climbed", "top_eV": 1.51, "images_height_A": [1.5, 1.7, 1.46, 0.32, 0.29, -0.51, -1.5], "images_eV": [0.24, 0.0, 0.62, 1.45, 1.4, 1.51, 0.24], "images_cell_moment_muB": [0.0, 0.0, 0.0, 0.0, 0.0, 0.0, 0.0], "its_dips_relaxed": [{"minimum_eV": 0.0, "height_A": 1.7, "nearest_neighbours_A": {"C": [2.3]}}]}, {"minimum_eV": 0.24, "height_A": -1.5, "nearest_neighbours_A": {"C": [2.26, 2.32, 2.32]}}, {"hop": "a copy of another by symmetry", "top_eV": 0.25, "images_height_A": [-1.5, -1.54, -1.58, -1.67, -1.71], "images_eV": [0.24, 0.21, 0.25, 0.07, 0.0], "images_cell_moment_muB": [0.0, 0.0, 0.0, 0.0, 0.0]}, {"minimum_eV": 0.0, "height_A": -1.71, "nearest_neighbours_A": {"C": [2.3]}}], "crosses_this_far_from_the_axis_A": 0.4}, "structures": {"about": "Cartesian positions in Å, from r²SCAN+rVV10, of the guest and of 24 of the sheet's atoms about its way.", "cell": [[14.728, 0.0, 0.0], [-7.364, 12.755, 0.0], [0.0, 0.0, 14.0]], "empty": ["C -1.23 2.19 0.00", "C 0.00 1.60 0.00", "C -1.24 3.63 0.00", "C 2.44 -4.03 0.00", "C 1.39 -1.63 0.00", "C 2.46 -2.60 0.00", "C 2.37 -0.11 0.00", "C 3.69 -0.62 0.00", "C 1.23 2.19 0.00", "C 2.40 1.37 0.00", "C 0.00 4.33 0.00", "C 1.24 3.63 0.00", "C 3.74 -2.02 0.00", "C 3.64 2.16 0.00", "C -3.69 -0.61 0.00", "C -3.74 -2.02 0.00", "C -2.46 -2.60 0.00", "C -2.38 -0.10 0.00", "C -3.65 2.17 0.00", "C -2.40 1.37 0.00", "C 0.00 -3.87 0.00", "C 1.20 -4.69 0.00", "C -1.38 -1.64 0.00", "C 0.00 -2.23 0.00"], "landing_from_above": ["Pb 0.00 -0.28 1.74", "C -1.20 2.20 0.13", "C 0.00 1.53 0.33", "C -1.23 3.63 0.02", "C 2.45 -4.04 -0.02", "C 1.38 -1.67 -0.02", "C 2.47 -2.61 0.01", "C 2.40 -0.07 -0.01", "C 3.69 -0.61 0.02", "C 1.20 2.20 0.13", "C 2.39 1.41 0.04", "C 0.00 4.34 0.02", "C 1.23 3.63 0.02", "C 3.74 -2.01 0.01", "C 3.64 2.18 0.00", "C -3.69 -0.61 0.02", "C -3.74 -2.01 0.02", "C -2.47 -2.61 0.01", "C -2.40 -0.06 0.00", "C -3.64 2.18 0.00", "C -2.40 1.41 0.05", "C 0.00 -3.89 -0.06", "C 1.20 -4.70 -0.04", "C -1.38 -1.68 -0.02", "C 0.00 -2.30 -0.10"], "top_of_the_path": ["Pb 0.33 -0.38 -0.58", "C -1.21 2.30 -0.05", "C 0.02 1.68 -0.20", "C -1.22 3.71 -0.02", "C 2.45 -4.13 0.28", "C 1.19 -2.10 0.38", "C 2.43 -2.70 0.21", "C 2.52 0.23 -0.72", "C 3.65 -0.55 -0.38", "C 1.23 2.33 -0.33", "C 2.49 1.60 -0.48", "C 0.00 4.42 -0.06", "C 1.24 3.73 -0.17", "C 3.64 -1.97 -0.10", "C 3.70 2.29 -0.26", "C -3.67 -0.57 -0.01", "C -3.67 -1.99 -0.05", "C -2.43 -2.70 -0.02", "C -2.52 0.18 0.10", "C -3.68 2.27 0.04", "C -2.44 1.56 0.03", "C -0.02 -4.21 0.38", "C 1.23 -4.87 0.37", "C -1.18 -2.10 -0.02", "C -0.01 -2.82 0.34"]}, "run_times": ["relaxation with r²SCAN+rVV10 in our DFT code (2 atoms): 4 s on 8 vCPUs (AMD EPYC).", "starting structures, relaxed by the learned potential PET-MAD-S 1.6 (69 atoms): 50 s on 4 vCPUs (AMD EPYC).", "r²SCAN+rVV10 relaxations in our DFT code, with searches for lower electronic states, 23 runs (69 to 70 atoms): 84 to 384 s each on 16 vCPUs (AMD EPYC, Intel Xeon).", "a search for resting places and paths, by the learned potential PET-MAD-S 1.6 (70 atoms): 604 s on 8 vCPUs (AMD EPYC).", "r²SCAN+rVV10 climbing elastic band in our DFT code, with a search for lower electronic states at its top, 4 runs (70 atoms): 360 to 7,607 s each on 16 vCPUs (AMD EPYC, Intel Xeon).", "single points in our DFT code, with searches for lower electronic states, by r²SCAN+rVV10, rev-vdW-DF2, RPBE, 4 runs (1 to 70 atoms): 116 to 450 s each on 16 vCPUs (AMD EPYC, Intel Xeon).", "HSE06+rVV10 single point in our DFT code, started from r²SCAN+rVV10's, with searches for lower electronic states, 2 runs (70 atoms): 25 s each on one H100.", "single points in our DFT code, with searches for lower electronic states, by r²SCAN+rVV10 (69 atoms): 237 s on 16 vCPUs (Intel Xeon).", "HSE06+rVV10 single point in our DFT code, started from r²SCAN+rVV10's, with searches for lower electronic states, 2 runs (1 to 69 atoms): 24 to 27 s each on one H200.", "r²SCAN+rVV10 relaxation of the solid metal in our DFT code (1 atoms): 6 s on 8 vCPUs (AMD EPYC)."]}